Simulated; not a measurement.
{"step": "a step that breaks F267–H268 and forms Al141–F267 and O260–H268, which the search gave in place of Ga• + HF → Ga–F + H", "site": "a dangling bond on Ga, backed by three N", "place": "0.6 Å into the Al₀.₂₅Ga₀.₇₅N from interface 1, the metal face, (0001), of Al₀.₂₅Ga₀.₇₅N under SiO₂", "stack": "SiO₂ on the polar faces of Al₀.₂₅Ga₀.₇₅N", "model": "The clean cell has 266 atoms and is 11.5 × 11.5 Å in the plane. It repeats 12 Å of Al₀.₂₅Ga₀.₇₅N and 13 Å of amorphous SiO₂, with no vacuum. In the plane the Al₀.₂₅Ga₀.₇₅N has r²SCAN's lattice constant of GaN (a = 3.184 Å). About a quarter of each plane's cations are Al, at random, but its band edges are an ordered alloy's. The film is one small, fully bonded network of about 2.3 g/cm³, which stands in for the glass. Interface 1 has nine Ga–O and three Al–O bonds to the film. Interface 2 has seven N–Si and four N–Ga bonds to the film, with four Ga atoms in the film beside it. Both faces' bonding was chosen by counting electrons, to fill every bond and to offset the crystal's polarisation. The cell has one threefold Al atom and three threefold O atoms. The cell began with the bonds of a model of SiO₂ on the polar faces of GaN. That is one of 48 networks that were annealed by switching bonds under a model of springs, with six H atoms on chosen sorts of site. The learned potential PET-MAD relaxed the lowest, and r²SCAN chose among eight for a low energy, a clean gap, a small field in the channel and a usual density. The cell was aged until 47 anneals and pushes with PET-MAD proposed nothing that r²SCAN put 0.01 eV lower. r²SCAN then relaxed its atoms and its period. A real interface has many local structures, and this is only one.", "method": "Plane-wave PAW DFT in our DFT code, with waves that fade out about a cutoff of 510 eV and end at 561, the one k-point (¼, ¼, ¼) and 0.01 eV of Gaussian smearing. A model of springs sketched routes for this step, with its possible partners and the sides from which they meet. A learned potential followed those, and proposed 3 routes. The meta-GGA r²SCAN took a single point at each one's top, and relaxed the ends of each, with all atoms free in a fixed lattice. It ran a climbing-image nudged elastic band of five inner images on 1 of them. The screened hybrid HSE06 then relaxed that route's ends and band again. The values in the double range-separated hybrid HISS and the long-range corrected hybrid LC-ωPBE are single points on HSE06's structures. The values in r²SCAN+rVV10 and the GGA RPBE are single points on r²SCAN's structures. The periodic images of each stage's fitted dipole are removed by this study's own model of layered dielectrics. Every functional's start, top and end were solved with a search for lower electronic states. This is one step at one site of one model, and another mechanism can be lower. The energies have no vibrations, tunnelling or temperature.", "known_errors": "Against 10 measured activation energies of H₂'s reaction with dangling bonds and of the H's loss, with zero-point terms, HSE06 was 0.35 eV off on average (16% of their size). That missed our marks, but beat predicting no change between like cases. The others' mean misses were: HISS 0.36 eV (17%), r²SCAN 0.39 eV (18%). At the Si and Ge of a channel, its barriers counted from H₂ in the gas were on average 0.33 eV too low (21%), and its energies to free an H atom 0.48 eV too high (18%). Some of the measured barriers count from H₂ dissolved in the oxide, which could move that first error by 0.1 eV (6%) either way. Those are all in Si, SiGe, SiC or SiO₂, and no other material's, passivant's or step's energy was checked. In 162 cases drawn at random, a wider search from another seed found a top over 0.1 eV lower in r²SCAN for 11, by up to 1.05 eV (65% of its barrier). In 124 cases, VASP's r²SCAN barrier on the same structures differed by 0.01 eV on average (0.9%). A site alone was relaxed once from the clean stack's structure, with no search for lower forms. ", "notes": ["The path was begun for the named step, so a more direct one between these ends can be much lower.", "In HSE06 and r²SCAN the H that is given off ends bonded to O260, and not as a free atom.", "In HSE06 and r²SCAN the program warned that an end may lie above its minimum, which would make the barrier from it too low.", "In HSE06 the start lies under 0.03 eV below the top, and so is hardly a minimum.", "In HSE06 the path from the start has to climb at least 1.62 eV out of a well past the top, which is more than its barrier. So no rate is given that way.", "In HSE06 the path passes a well of at least 1.62 eV, so it is more than one step, and only one of its tops was climbed.", "In HSE06 the path dips at least 0.83 eV under its end on that side of the top, so the barrier from that dip is higher.", "In r²SCAN the program warned that the band's barrier is doubtful.", "In r²SCAN no point of the path is higher than its start, which stands for the top.", "In r²SCAN the path from the start has to climb at least 1.37 eV out of a well past the top, which is more than its barrier. So no rate is given that way.", "In r²SCAN the path passes a well of at least 1.37 eV, so it is more than one step, and only one of its tops was climbed.", "In r²SCAN the path dips at least 0.70 eV under its end on that side of the top, so the barrier from that dip is higher.", "In HISS and LC-ωPBE the top's final energy lies 0.02 eV under an end's, which stands for it."], "conventions": "The reaction energy is the end's less the start's. Each is this route's own local minimum, with the reactants or the products side by side, and their lowest form can lie well under it. Atoms keep their numbers in the clean stack, but for added ones and the site's own H, which follow those, and z runs across the layers. Each near atom is given in one periodic image, so a bond may cross the cell's edge. An IAO charge is an atom's charge in our DFT code's intrinsic atomic orbitals.", "bonds_in_HSE06": {"broken": ["F267–H268"], "formed": ["Al141–F267", "O260–H268"]}, "barrier_eV": {"HSE06": 0.0, "HISS": 0.0, "LC-ωPBE": 0.0, "r²SCAN": 0.0, "r²SCAN+rVV10": 0.0, "RPBE": 0.0}, "reverse_barrier_eV": {"HSE06": 1.04, "HISS": 1.17, "LC-ωPBE": 1.15, "r²SCAN": 1.08, "r²SCAN+rVV10": 1.07, "RPBE": 0.88}, "reaction_energy_eV": {"HSE06": -1.03, "HISS": -1.17, "LC-ωPBE": -1.15, "r²SCAN": -1.08, "r²SCAN+rVV10": -1.07, "RPBE": -0.88}, "eV over the neutral dangling bond alone and HF in the gas": {"start": {"HSE06": -0.43, "HISS": -0.49, "LC-ωPBE": -0.46, "r²SCAN": -0.63, "r²SCAN+rVV10": -0.79, "RPBE": -0.13}, "top": {"HSE06": -0.43, "HISS": -0.49, "LC-ωPBE": -0.46, "r²SCAN": -0.63, "r²SCAN+rVV10": -0.79, "RPBE": -0.13}, "end": {"HSE06": -1.46, "HISS": -1.66, "LC-ωPBE": -1.61, "r²SCAN": -1.71, "r²SCAN+rVV10": -1.86, "RPBE": -1.0}}, "agreement_of_the_functionals": {"spread_of_the_barrier": "0.00 eV, where HSE06's barrier is 0.00 eV", "all_give_the_reaction_energy_one_sign": true}, "paths": {"HSE06": {"distance_along_it_angstrom": [0.0, 0.56, 2.11, 3.23, 4.78, 6.22, 7.42], "uncorrected_energy_eV": [0.0, 0.0, -0.81, -1.86, -0.89, -0.23, -1.02], "lengths_angstrom": {"Al141–F267": [3.21, 2.86, 1.92, 1.71, 1.68, 1.68, 1.67], "Ga149–F267": [2.82, 2.84, 2.94, 3.25, 3.16, 3.04, 3.2], "O260–H268": [1.66, 1.77, 2.52, 2.73, 2.3, 1.61, 0.98], "F267–H268": [0.96, 0.95, 1.03, 1.56, 2.21, 2.77, 3.25]}}, "r²SCAN": {"distance_along_it_angstrom": [0.0, 1.26, 2.54, 3.17, 4.49, 5.63, 6.74], "uncorrected_energy_eV": [0.0, -0.25, -1.77, -1.77, -0.51, -0.39, -1.07], "lengths_angstrom": {"Al141–F267": [3.05, 2.1, 1.72, 1.71, 1.67, 1.68, 1.68], "Ga149–F267": [2.82, 2.89, 3.07, 3.17, 3.23, 3.13, 3.19], "O260–H268": [1.69, 2.2, 2.64, 2.61, 2.26, 1.75, 0.99], "F267–H268": [0.96, 0.96, 1.52, 1.6, 2.34, 2.81, 3.26]}}}, "hydrogen's_vibrations_in_r²SCAN": {"moving_atoms_with_all_others_held": ["H268"], "harmonic_modes_per_cm": {"start": [718, 834, 3143], "top": [718, 834, 3143], "end": [529, 1023, 3224]}, "zero_point_energy_to_add_eV": {"barrier": {"H": 0.0, "D": 0.0}, "reverse_barrier": {"H": -0.005, "D": -0.004}, "reaction_energy": {"H": 0.005, "D": 0.004}}}, "electrons_in_HSE06": {"gap of Al₀.₂₅Ga₀.₇₅N, eV": 3.72, "start": {"iao_charges": {"F267": -0.48, "H268": 0.47, "Ga149": 0.62}, "hirshfeld_spins": {"Ga149": 0.49, "N133": 0.09}, "localised orbitals over the valence edge of Al₀.₂₅Ga₀.₇₅N": [{"eV": 2.67, "spin": "up", "filling": 1.0, "largest_shares": {"Ga149": 0.45, "N133": 0.1, "N135": 0.08}}]}, "top": {"iao_charges": {"F267": -0.46, "H268": 0.48, "Ga149": 0.61}, "hirshfeld_spins": {"Ga149": 0.5, "N133": 0.08}, "localised orbitals over the valence edge of Al₀.₂₅Ga₀.₇₅N": [{"eV": 2.6, "spin": "up", "filling": 1.0, "largest_shares": {"Ga149": 0.45, "N133": 0.09, "N135": 0.08}}]}, "end": {"iao_charges": {"F267": -0.58, "H268": 0.42, "Ga149": 0.58}, "hirshfeld_spins": {"Ga149": 0.49}, "localised orbitals over the valence edge of Al₀.₂₅Ga₀.₇₅N": [{"eV": 2.13, "spin": "up", "filling": 1.0, "largest_shares": {"Ga149": 0.4, "H268": 0.15, "N133": 0.08, "N135": 0.08}}, {"eV": 4.06, "spin": "down", "filling": 0.0, "largest_shares": {"Ga149": 0.24, "H268": 0.09, "N135": 0.07, "N133": 0.05}}]}}, "ends_in_HSE06": {"start": [{"atom": "F267", "bonds_angstrom": {"H268": 0.956}}, {"atom": "H268", "bonds_angstrom": {"F267": 0.956}}, {"atom": "Ga149", "bonds_angstrom": {"N133": 2.011, "N123": 2.035, "N135": 2.037}, "bond_angles_degrees": [104.0, 107.5, 110.2]}], "end": [{"atom": "F267", "bonds_angstrom": {"Al141": 1.671}}, {"atom": "H268", "bonds_angstrom": {"O260": 0.98}}, {"atom": "Ga149", "bonds_angstrom": {"N123": 1.99, "N133": 1.998, "N135": 2.019}, "bond_angles_degrees": [106.0, 108.9, 108.9]}]}, "near_atoms_in_HSE06_angstrom": {"start": {"H268": [-0.21, 0.15, 0.14], "F267": [0.49, 0.6, -0.33], "O260": [-1.41, -0.8, 0.79], "O152": [-0.15, -2.3, -1.04], "Si201": [-1.46, -2.2, -0.13], "Ga149": [-1.24, 0.28, -2.53], "Si182": [-2.52, -0.7, 1.98], "O223": [1.92, 2.2, 1.59], "O235": [-0.53, 2.28, 2.38], "O219": [3.33, 0.34, 0.4], "Al141": [1.82, -0.47, -3.05], "N123": [0.11, -0.95, -3.42], "Si178": [3.0, 1.91, 0.42], "O254": [-2.8, 0.9, 2.22], "O247": [-2.85, -2.21, -0.9], "O154": [2.68, 2.34, -1.17], "O259": [2.98, -2.13, 0.97], "N135": [-0.71, 2.14, -3.16], "Ga142": [1.12, 2.61, -2.68], "Ga148": [-0.33, -2.76, -2.79], "N126": [2.31, 1.26, -3.41], "O241": [-3.98, 1.52, -0.82], "N133": [-3.06, -0.2, -3.25], "Ga146": [-3.38, -2.03, -2.63], "N125": [3.15, -1.7, -3.24], "Ga147": [-4.32, 1.13, -2.59], "Ga118": [-3.03, -0.19, -5.19]}, "top, those over 0.1 Å from the start": {"H268": [0.0, 0.0, 0.0], "F267": [0.71, 0.39, -0.5]}, "end, those over 0.1 Å from the start": {"H268": [-1.36, -0.01, 0.21], "F267": [1.6, -0.22, -1.13], "O152": [-0.22, -2.45, -1.06], "Si201": [-1.5, -2.33, -0.17], "Si182": [-2.57, -0.71, 2.08], "O223": [1.82, 2.15, 1.49], "O219": [3.59, 0.46, 0.69], "Al141": [1.79, -0.46, -2.77], "O154": [2.82, 2.27, -1.15], "Ga142": [1.1, 2.58, -2.82]}}, "run_times": ["r²SCAN relaxation in our DFT code (266 atoms): 43 s on 16 vCPUs (AMD EPYC).", "r²SCAN single point with a search for lower states in our DFT code, 5 runs (265 to 267 atoms): 146 to 351 s each on 16 vCPUs (AMD EPYC, Intel Xeon).", "sketches of the reaction's routes from a model of springs: 5 s on 2 vCPUs (AMD EPYC).", "searches for saddles and their ends with a learned potential, and not DFT (267 atoms): 30 s on one shared H100.", "r²SCAN single point in our DFT code, 3 runs (267 atoms): 129 to 137 s each on 16 vCPUs (Intel Xeon, Intel Xeon 6975P-C).", "r²SCAN relaxation of a reaction's end in our DFT code, 8 runs (265 to 267 atoms): 186 to 798 s each on 16 vCPUs (AMD EPYC, AMD EPYC 9755, AMD EPYC 9R45, Intel Xeon).", "r²SCAN elastic band in our DFT code (267 atoms): 1,471 s on 32 vCPUs (AMD EPYC).", "HSE06 relaxation in our DFT code (266 atoms): 25 s on one H100.", "HSE06 single point with a search for lower states in our DFT code (266 atoms): 35 s on one H200.", "HSE06 relaxation of a reaction's end in our DFT code, 3 runs (266 to 267 atoms): 22 to 30 s each on one H100.", "HSE06 elastic band in our DFT code (267 atoms): 304 s on one H100.", "HSE06 single point with a search for lower states in our DFT code, 4 runs (266 to 267 atoms): 38 to 43 s each on one H100.", "HSE06 relaxation of a reaction's end in our DFT code (265 atoms): 609 s on 32 vCPUs (Intel Xeon).", "HSE06 single point with a search for lower states in our DFT code (265 atoms): 1,179 s on 32 vCPUs (Intel Xeon).", "HISS single point with a search for lower states in our DFT code, 5 runs (266 to 267 atoms): 54 to 73 s each on one H100.", "HISS single point with a search for lower states in our DFT code (265 atoms): 2,392 s on 32 vCPUs (Intel Xeon).", "RPBE single point with a search for lower states in our DFT code, 4 runs (265 to 267 atoms): 142 to 301 s each on 16 vCPUs (AMD EPYC, Intel Xeon).", "RPBE single point with a search for lower states in our DFT code (266 atoms): 11 s on one H100.", "r²SCAN+rVV10 single point with a search for lower states in our DFT code, 5 runs (265 to 267 atoms): 160 to 434 s each on 16 vCPUs (AMD EPYC, Intel Xeon).", "LC-ωPBE single point with a search for lower states in our DFT code, 4 runs (266 to 267 atoms): 74 to 83 s each on one H100.", "LC-ωPBE single point with a search for lower states in our DFT code (266 atoms): 67 s on one H200.", "LC-ωPBE single point with a search for lower states in our DFT code (265 atoms): 6,148 s on 32 vCPUs (Intel Xeon).", "r²SCAN displacements of hydrogen in our DFT code, 2 runs (267 atoms): 657 to 954 s each on 16 vCPUs (Intel Xeon)."]}